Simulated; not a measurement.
{"formula": "CsBi3Se5", "space_group": "Pnma", "property": "the gap and the moments in a hybrid functional", "method": {"name": "a hybrid functional, starting from the crystal as relaxed in r²SCAN+rVV10", "program": "dft", "settings": {"hybrid": "r2SCANh"}, "run_in": "r²SCANh", "as_run": ["The DFT code calculated the crystal as relaxed in r²SCAN+rVV10, with no atom moved, in r²SCANh, which has 10% exact exchange at every range, with the rest of exchange and correlation from r²SCAN."], "in_general": "Bands and any moments are made self-consistent in the hybrid from the ground state's magnetic order, with atoms held and without spin–orbit coupling. The less a crystal screens, the more exact exchange it needs. In our tests against 125 nonmagnetic solids' measured gaps, HSE06 was mostly nearer where PBE0 gave under 5 eV, which averaged 0.5 too wide. PBE0 was nearer above. Beyond 6.5 eV both fell short. The DFT code gives the levels and the moments, and our own scripts find the band edges among them.", "caveats": ["Spin–orbit coupling, which is left out, may narrow or close this gap. In our tests on 266 insulators with bismuth, pooled over methods from PBE and r²SCAN to hybrids and G₀W₀, it took 0.45 eV off the gap in the median, and up to 1.7."]}, "notes": ["The DFT code calculated the crystal as relaxed in r²SCAN+rVV10, with no atom moved, in r²SCANh, which has 10% exact exchange at every range, with the rest of exchange and correlation from r²SCAN."], "values": {"band_gap_by_r²SCANh_in_eV": 1.64}, "structure": {"cell": {"a": 22.584, "b": 4.148, "c": 12.421}, "sites": [["Cs", "4c", 0.2124, 0.25, 0.0108], ["Bi", "4c", 0.0252, 0.25, 0.1369], ["Bi", "4c", 0.1237, 0.25, 0.6968], ["Bi", "4c", 0.4254, 0.25, 0.9078], ["Se", "4c", 0.0623, 0.25, 0.9151], ["Se", "4c", 0.1558, 0.25, 0.4733], ["Se", "4c", 0.3004, 0.25, 0.2541], ["Se", "4c", 0.387, 0.25, 0.695], ["Se", "4c", 0.4805, 0.25, 0.1392]], "relaxed_in": "r²SCAN+rVV10", "starting_structure": "a measured one from the Crystallography Open Database"}, "notes_on_the_results": {"notes": ["Band gap (r²SCANh): 1.64 eV, indirect, from a point near k = (0, 0.17, 0.24) to the zone-boundary point k = (0, 0, 0.5). At their nearest, the two edges' k-points lie 0.30 Å⁻¹ apart. The least direct gap is 1.76 eV, at the zone-boundary point k = (0.5, 0, 0.5). Spin–orbit coupling, which is left out, may narrow or close this gap. In our tests on 266 insulators with bismuth, pooled over methods from PBE and r²SCAN to hybrids and G₀W₀, it took 0.45 eV off the gap in the median, and up to 1.7. r²SCAN+rVV10's own gap is 1.25 eV, and its least direct gap is 1.38 eV. Here k is in the reciprocal axes of the conventional cell."]}, "run_times": {"this_calculation": ["r²SCANh single point with band energies (36 atoms, 6 k-points, bands at 8 k-points): 89 s on 32 vCPUs (AMD EPYC)."]}}